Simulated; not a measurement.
{"film": "amorphous Al₂O₃", "guest": "Co", "charge": "0", "method": "Plane-wave PAW DFT in our DFT code, at Γ, in fixed periodic cells with one added atom of the guest. Many starts were proposed by a learned potential, and r²SCAN found every structure here, with a cutoff of 330 eV, coarse grids and a held total spin. Energies are single points at those structures, with a free spin and the program's search for lower electronic states, in r²SCAN, r²SCAN+rVV10 and PBEsol at 570 eV, and in HSE06 and DD-PBE0 at 510 eV. (The cutoffs are smooth, and the program's warnings quote their upper ends, 10% higher.) Another method may prefer another site, spin or path than r²SCAN's. DD-PBE0 is PBE0 with 1/ε∞ of exact exchange, here 0.36. A full shell with a wide gap was tested for a magnetic state only in r²SCAN. There is no spin–orbit coupling, and no thermal or zero-point term. A cell's highest filled and lowest empty Kohn–Sham levels are given where they lie at the guest, shifted for its images, which can put them outside the gap.", "cells": "The film is modelled by 6 periodic cells, with no surface, which were chosen from 8 for a low energy and a wide gap. First the learned potential PET-MAD-S 1.6 quenched them from the melt at a median rate of about 60 K/ps, with springs to keep hot anions from pairing. r²SCAN, in an earlier build of our DFT code, then aged each by keeping whichever of over 100 local disturbances lowered it, and r²SCAN+rVV10 relaxed it to zero stress. This record uses 4 of them.", "check_against_measurements": "This film and charge haven't been checked. In the method's main check, which it missed, singly charged ions' barriers in SiO₂ and As₂Se₃ were about a quarter too low. Six looser comparisons were from 56% too low to 31% too high, and four disputed or doubtful measurements were missed by factors of 2 to 9.", "known_errors": "Cells' barriers scatter by a median 21% of their mean. A missed chain leaves a barrier too high, and a missed site too low. Searched twice as hard from another seed, 11 barriers under 2.8 eV moved by a mean of 7% (37% at worst). Higher ones are usually too high: 11 moved by a mean of 12% (39% at worst), mostly downwards. The RPA, at r²SCAN's structures, differed from 113 full shells' barriers by a mean of 4%, and VASP's r²SCAN from 14 barriers by 1%. In cells four times as large, 9 barriers at charge +1 moved by a mean of 1.4%, and 3 other saddles weren't found again. Real films have rarer and deeper traps, and other defects, than a few small cells do.", "film_alone": {"atoms_in_a_cell": {"Al": 44, "O": 66}, "density_g_per_cm3": 3.18, "r²SCAN_permittivity_at_Γ_as_a_median_of_three_cells": {"static": 7.99, "optical": 2.79}, "gap_at_Γ_eV": {"r²SCAN": 4.46, "r²SCAN+rVV10": 4.38, "PBEsol": 3.7, "HSE06": 5.53, "DD-PBE0": 7.41}}, "definitions": "A cell's barrier is the highest top on the lowest chain of hops found that takes the guest from its lowest site to a site at least 10 Å away, and counts from the lowest site. The search, in r²SCAN, pulled the guest from the low sites in many directions, ran elastic bands between some of them, converged the saddles that mattered, and relaxed to both sides of each. The other methods were run only at the first site and r²SCAN's one or two highest tops, so they can miss their own highest. It's that atom's own barrier, with no field and no other defect. The charge is the whole cell's, and the barrier has no correction for its images. The film's strain energy is that of its atoms as they stand, with the guest taken away, over the untouched film. Its lasting change compares the last site with the first, each emptied and relaxed. Two of the film's atoms count as bonded up to 0.33 Å over their covalent radii's sum, unless both are Si, Ge, B or P and they share two or more N, O or C neighbours. A bond is listed as broken or made only if their distance also changes by over 0.5 Å, and a metal's contacts with metals, Si or Ge aren't listed.", "this_charge's_mean_energy_over_the_stablest_at_mid-gap_eV": {"r²SCAN": 2.25, "HSE06": 3.29}, "methods_spread_percent_of_r²SCAN's": 5, "methods_agree_on_the_cells'_order": true, "rates": {"about": "log₁₀ of the rate a second of such a move, from each method's mean barrier, with an assumed prefactor of 10¹³ a second, no field, and the film and the charge unchanged. An error of 0.2 eV is 1.5 powers of ten at 400 °C.", "100 °C": {"r²SCAN": -18.3, "r²SCAN+rVV10": -18.6, "PBEsol": -17.1, "HSE06": -17.9, "DD-PBE0": -17.9, "r²SCAN's_slowest_and_fastest_cells": [-36.9, -6.7]}, "400 °C": {"r²SCAN": -4.4, "r²SCAN+rVV10": -4.5, "PBEsol": -3.7, "HSE06": -4.1, "DD-PBE0": -4.1, "r²SCAN's_slowest_and_fastest_cells": [-14.6, 2.1]}}, "by_cell": {"cell 1": {"search": "193 pulls and 18 bands met 70 sites and 13 converged saddles, in 5,416 force calls, of which the last 3,900 gained little or nothing.", "r²SCAN": {"lowest_site": {"film's_bonds_changed": {"broken": {"Al–O": 1}}, "neighbours_Å": "O 1.93, O 1.99, O 2.21, Al 2.25, O 2.42", "guest's_Bader_charge_e": 0.07, "cell's_moment_μB": 1.0, "guest's_Hirshfeld_moment_μB": 1.19, "highest_filled_level": {"over_the_film's_valence_edge_eV": 3.63, "share_on_the_guest": 0.85}, "film's_strain_energy_eV": 1.45, "atoms_within_3.6_Å_of_the_guest_xyz": "O -1.73 0.43 0.73; O 1.82 -0.52 -0.62; O 1.09 1.91 0.20; Al 0.09 -0.40 2.21; O -0.47 -2.28 -0.65; Al 2.49 0.84 0.29; Al 1.36 -2.22 -0.70; O -1.19 2.27 -1.22; Al 0.61 2.52 -1.37; O 0.60 1.30 -2.64; Al -2.06 2.14 0.59; O -2.11 -0.16 -2.17; Al -1.77 -1.96 -1.78; O -0.81 -2.09 2.29; O 0.70 1.48 2.82; Al -3.22 -0.42 0.46; Al -0.57 -3.18 0.90; Al -1.18 1.19 -2.93; O 1.36 -2.96 0.90; O 1.74 -0.94 2.79; Al 0.74 2.98 1.72"}, "highest_top": {"distance_from_the_lowest_site_Å": 7.4, "film's_bonds_changed_since_then": {"made": {"Al–O": 1}}, "neighbours_Å": "O 1.93, O 2.06, O 2.15, Al 2.20, Al 2.24, O 2.25, Al 2.48, Al 2.49", "guest's_Bader_charge_e": -0.11, "cell's_moment_μB": 1.0, "guest's_Hirshfeld_moment_μB": 1.21, "highest_filled_level": {"over_the_film's_valence_edge_eV": 2.74, "share_on_the_guest": 0.68}, "film's_strain_energy_eV": 2.5, "atoms_within_3.6_Å_of_the_guest_xyz": "O -1.30 0.60 -1.30; O 1.84 -0.38 0.84; O -0.77 1.65 1.15; Al -0.83 -1.40 -1.48; Al 0.44 0.59 2.12; O -0.48 -1.01 1.96; Al -0.65 2.33 -0.55; Al 1.69 -1.80 -0.35; O 0.81 -2.00 -1.93; O -1.48 -2.71 -0.45; O 1.69 1.88 2.00; Al -0.66 -2.93 1.32; O 0.40 2.61 -2.01; Al 2.95 0.92 1.32; O 1.09 -3.21 0.58"}, "hops": [{"top_eV": 1.61, "neighbours_at_the_top_Å": "O 2.05, O 2.08, O 2.23, O 2.26, O 2.32, Al 2.44, Al 2.56", "next_site_eV": 1.11, "neighbours_there_Å": "O 1.96, O 2.05, O 2.08, Al 2.24, Al 2.43, Al 2.68", "guest_moves_Å": 3.1, "film's_largest_move_Å": 0.4, "lesser_sites_passed": 1}, {"top_eV": 1.49, "top_is": "a site with next to no barrier beside it", "neighbours_at_the_top_Å": "O 2.05, O 2.05, Al 2.17, O 2.20, Al 2.21, O 2.38, O 2.46", "next_site_eV": 0.14, "neighbours_there_Å": "O 2.04, O 2.20, O 2.27, O 2.30, Al 2.43, Al 3.02", "guest_moves_Å": 3.0, "film's_largest_move_Å": 0.4, "lesser_sites_passed": 2}, {"top_eV": 2.24, "neighbours_at_the_top_Å": "O 1.93, O 2.06, O 2.15, Al 2.20, Al 2.24, O 2.25, Al 2.48, Al 2.49", "next_site_eV": 0.39, "neighbours_there_Å": "O 2.00, O 2.11", "guest_moves_Å": 5.1, "film's_largest_move_Å": 0.3, "lesser_sites_passed": 2}, {"top_eV": 1.15, "top_is": "the highest point of a pull or a band, as no saddle converged", "neighbours_at_the_top_Å": "O 2.35, O 2.38, Al 2.62, Al 2.85, Al 3.02", "next_site_eV": 0.8, "neighbours_there_Å": "O 2.03, O 2.03, O 2.32", "guest_moves_Å": 1.1, "film's_largest_move_Å": 0.2, "lesser_sites_passed": 1}], "film's_bonds_changed_at_the_end": {"made": {"Al–O": 1}}, "lasting_change_in_the_film_eV": 0.0}}, "cell 2": {"search": "21 paths that a learned potential proposed, 710 pulls and 19 bands met 208 sites and 63 converged saddles, in 24,650 force calls, of which the last 5,076 gained little or nothing. It had gone on from a lower site that was found after it first ended.", "r²SCAN": {"lowest_site": {"film's_bonds_changed": {"broken": {"Al–O": 12}, "made": {"Al–O": 9}}, "neighbours_Å": "O 1.92, O 2.19, O 2.23, O 2.32, Al 2.49", "guest's_Bader_charge_e": 0.22, "cell's_moment_μB": 3.0, "guest's_Hirshfeld_moment_μB": 2.51, "highest_filled_level": {"over_the_film's_valence_edge_eV": 2.29, "share_on_the_guest": 0.37}, "lowest_empty_level": {"over_the_film's_valence_edge_eV": 3.75, "share_on_the_guest": 0.64}, "film's_strain_energy_eV": 3.25, "atoms_within_3.6_Å_of_the_guest_xyz": "O -0.32 -1.68 0.87; O 1.11 0.98 1.61; O -1.77 0.27 1.32; O 2.15 -0.72 -0.46; Al -0.19 -0.58 -2.41; Al -2.07 -1.62 1.01; Al 2.53 -0.45 1.47; O 2.05 2.13 -0.75; Al -2.98 0.87 0.13; Al 1.87 -2.31 -1.21; Al 0.86 -2.83 1.44; Al 1.68 2.69 0.93; Al 3.10 0.71 -1.10; O 0.93 -1.99 -2.64; O -3.31 -0.90 -0.20; Al 0.32 1.33 3.20"}, "highest_top": {"distance_from_the_lowest_site_Å": 4.5, "film's_bonds_changed_since_then": {"broken": {"Al–O": 4}, "made": {"Al–O": 4}}, "neighbours_Å": "O 1.94, O 1.96, O 2.21, Al 2.22, O 2.26", "guest's_Bader_charge_e": 0.6, "cell's_moment_μB": 1.0, "guest's_Hirshfeld_moment_μB": 1.79, "film's_strain_energy_eV": 3.72, "atoms_within_3.6_Å_of_the_guest_xyz": "O -1.48 0.49 -1.16; O 0.60 -1.33 1.31; O 1.40 0.41 -1.66; Al 1.90 1.14 -0.13; O 0.92 1.52 1.39; Al -1.14 -1.40 1.58; O -1.93 -1.83 0.09; Al -2.39 1.17 0.16; O -2.15 0.20 1.64; Al -0.29 0.71 -2.60; O -0.45 -1.19 -2.49; Al -1.99 -1.39 -1.65; O 2.97 -0.09 0.38; Al 2.24 -1.86 0.87; O -1.89 2.83 0.26; Al 2.52 -0.95 -2.10; O 2.08 2.80 -0.33; Al 0.66 1.56 3.14; O 2.63 -2.26 -0.88"}, "hops": [{"top_eV": 1.26, "neighbours_at_the_top_Å": "O 2.03, O 2.09, O 2.16, Al 2.41", "next_site_eV": 0.89, "neighbours_there_Å": "O 2.14, O 2.17, O 2.22, Al 2.43", "guest_moves_Å": 1.1, "film's_largest_move_Å": 1.9, "lesser_sites_passed": 3}, {"top_eV": 3.69, "neighbours_at_the_top_Å": "O 1.94, O 1.96, O 2.21, Al 2.22, O 2.26", "next_site_eV": 0.9, "neighbours_there_Å": "O 1.95, O 2.06, O 2.28, O 2.31, Al 2.44, O 2.44, Al 2.63", "guest_moves_Å": 7.4, "film's_largest_move_Å": 0.2, "lesser_sites_passed": 4}, {"top_eV": 1.7, "neighbours_at_the_top_Å": "O 2.06, O 2.34, O 2.40, Al 2.41, Al 2.42, O 2.47", "next_site_eV": 1.2, "neighbours_there_Å": "O 2.03, O 2.18, O 2.22, Al 2.38", "guest_moves_Å": 2.6, "film's_largest_move_Å": 0.2}], "film's_bonds_changed_at_the_end": {"broken": {"Al–O": 2}, "made": {"Al–O": 4}}, "lasting_change_in_the_film_eV": -0.74}}, "cell 3": {"search": "184 pulls and 8 bands met 101 sites and 13 converged saddles, in 6,104 force calls, of which the last 3,901 gained little or nothing.", "r²SCAN": {"lowest_site": {"film's_bonds_changed": {"broken": {"Al–O": 3}, "made": {"Al–O": 5}}, "neighbours_Å": "O 1.93, O 1.98, O 2.15, Al 2.37, Al 2.62", "guest's_Bader_charge_e": 0.04, "cell's_moment_μB": 1.0, "guest's_Hirshfeld_moment_μB": 1.27, "highest_filled_level": {"over_the_film's_valence_edge_eV": 2.96, "share_on_the_guest": 0.87}, "film's_strain_energy_eV": 1.77, "atoms_within_3.6_Å_of_the_guest_xyz": "O 0.56 -1.66 -0.82; O -0.31 1.56 1.19; O 0.61 1.47 -1.45; Al -1.95 -1.05 0.86; Al -2.00 1.05 -1.32; Al 0.35 2.62 -0.20; Al 2.14 -1.18 -1.38; Al 1.24 1.49 2.05; O 2.79 -0.50 0.13; O -0.84 -1.16 2.57; O 1.61 -0.13 2.50; O -2.92 -0.33 -0.57; O 2.04 2.15 0.66; O -1.60 2.69 -0.60; Al -0.08 -3.22 -0.37; O -1.77 -2.73 0.24; O -1.26 0.72 -2.95; Al 2.62 -1.34 1.69; Al -1.64 2.36 2.09"}, "highest_top": {"distance_from_the_lowest_site_Å": 7.7, "film's_bonds_changed_since_then": {"broken": {"Al–O": 1}, "made": {"Al–O": 2}}, "neighbours_Å": "O 1.98, O 2.02, O 2.09, Al 2.20, Al 2.39, O 2.43", "guest's_Bader_charge_e": -0.1, "cell's_moment_μB": 1.0, "guest's_Hirshfeld_moment_μB": 1.29, "highest_filled_level": {"over_the_film's_valence_edge_eV": 2.57, "share_on_the_guest": 0.81}, "film's_strain_energy_eV": 2.45, "atoms_within_3.6_Å_of_the_guest_xyz": "O 0.74 1.62 0.86; O 1.15 -1.06 1.27; O -1.72 0.48 -1.09; Al -1.07 -1.12 -1.56; Al -0.19 -2.28 0.68; O 0.57 -0.71 -2.25; Al 1.13 0.53 2.17; Al -1.80 1.92 -0.14; Al 1.06 2.82 -0.38; O -1.05 -2.79 -0.93; Al 1.57 0.67 -2.74; O -0.36 0.47 3.18; O -2.24 1.90 1.56; O -0.74 3.15 -0.80; Al 2.84 -1.66 0.66; O 1.47 2.28 -2.14; O 2.19 -2.58 -0.79; O 3.50 -0.11 0.36; O -1.71 -2.62 1.64; Al 2.02 -1.82 -2.34"}, "hops": [{"top_eV": 1.88, "neighbours_at_the_top_Å": "O 1.91, O 1.97, Al 2.17, O 2.25, Al 2.30", "next_site_eV": 0.33, "neighbours_there_Å": "O 1.97, O 2.02, O 2.27, Al 2.93", "guest_moves_Å": 5.4, "film's_largest_move_Å": 0.6, "lesser_sites_passed": 2}, {"top_eV": 0.98, "neighbours_at_the_top_Å": "O 1.91, O 2.09", "next_site_eV": 0.4, "neighbours_there_Å": "O 2.01, O 2.04, Al 2.58, Al 2.99", "guest_moves_Å": 1.9, "film's_largest_move_Å": 0.5, "lesser_sites_passed": 1}, {"top_eV": 0.31, "top_is": "the highest point of a pull or a band, as no saddle converged", "neighbours_at_the_top_Å": "O 2.10, O 2.41, O 2.50, Al 2.73, Al 2.73", "next_site_eV": 0.32, "neighbours_there_Å": "O 2.10, O 2.14, O 2.47, Al 2.70, Al 2.75", "guest_moves_Å": 0.8, "film's_largest_move_Å": 0.2}, {"top_eV": 0.98, "top_is": "the highest point of a pull or a band, as no saddle converged", "neighbours_at_the_top_Å": "O 2.07, O 2.09, O 2.18, Al 2.46, Al 2.98", "next_site_eV": 0.57, "neighbours_there_Å": "O 1.93, O 1.96, Al 2.44", "guest_moves_Å": 1.1, "film's_largest_move_Å": 0.7, "lesser_sites_passed": 1}, {"top_eV": 1.89, "neighbours_at_the_top_Å": "O 1.98, O 2.02, O 2.09, Al 2.20, Al 2.39, O 2.43", "next_site_eV": 0.8, "neighbours_there_Å": "O 1.85, O 2.02, O 2.29, Al 2.33, Al 2.46, O 2.51", "guest_moves_Å": 3.4, "film's_largest_move_Å": 0.8, "lesser_sites_passed": 2}, {"top_eV": 1.69, "top_is": "the highest point of a pull or a band, as no saddle converged", "neighbours_at_the_top_Å": "O 1.89, O 1.89, O 2.00, Al 2.34, Al 2.60", "next_site_eV": 0.48, "neighbours_there_Å": "O 1.80, O 1.86, Al 2.67", "guest_moves_Å": 2.4, "film's_largest_move_Å": 0.5, "lesser_sites_passed": 2}], "film's_bonds_changed_at_the_end": {"made": {"Al–O": 2}}, "lasting_change_in_the_film_eV": 0.0}}, "cell 4": {"search": "451 pulls and 21 bands met 116 sites and 32 converged saddles, in 12,457 force calls, of which the last 3,800 gained little or nothing.", "r²SCAN": {"first_site": {"film's_bonds_changed": {"made": {"Al–O": 2}}, "neighbours_Å": "O 1.93, O 1.94, Al 2.39", "guest's_Bader_charge_e": -0.01, "cell's_moment_μB": 1.0, "guest's_Hirshfeld_moment_μB": 1.22, "highest_filled_level": {"over_the_film's_valence_edge_eV": 2.01, "share_on_the_guest": 0.87}, "lowest_empty_level": {"over_the_film's_valence_edge_eV": 3.95, "share_on_the_guest": 0.78}, "film's_strain_energy_eV": 1.74, "atoms_within_3.6_Å_of_the_guest_xyz": "O -0.81 -0.49 -1.67; O 0.69 0.94 1.54; Al 0.53 2.31 0.32; Al -0.51 1.32 -2.05; Al -2.50 -0.60 -0.96; O -1.89 0.60 2.44; O 0.07 2.86 -1.32; O 2.91 0.02 -1.36; O -3.14 0.83 -0.12; O -0.18 -3.04 -1.23; Al -0.51 1.60 2.82; O 2.39 -2.33 -0.14; Al 2.00 0.38 2.75; O 3.18 0.15 1.29; O -0.58 3.13 1.39; O 2.30 2.63 0.21; O -1.91 -2.52 1.65; Al -0.35 -2.04 -2.90; O 1.55 -1.42 -2.89; Al 3.38 1.19 -0.09"}, "highest_top": {"distance_from_the_lowest_site_Å": 8.1, "film's_bonds_changed_since_then": {"broken": {"Al–O": 4}}, "neighbours_Å": "O 1.95, O 2.12, O 2.14, Al 2.22, Al 2.37", "guest's_Bader_charge_e": 0.03, "cell's_moment_μB": 1.0, "guest's_Hirshfeld_moment_μB": 1.35, "highest_filled_level": {"over_the_film's_valence_edge_eV": 2.68, "share_on_the_guest": 0.7}, "film's_strain_energy_eV": 2.29, "atoms_within_3.6_Å_of_the_guest_xyz": "O 1.55 1.18 0.08; O -1.85 0.80 0.65; O -0.96 -0.51 -1.84; Al -0.25 -0.26 2.19; Al -0.47 1.23 -1.96; O -0.21 -1.99 1.68; Al 2.74 0.03 0.56; O -0.42 2.62 -0.91; Al -1.52 2.56 0.59; O 1.61 -1.46 -2.12; Al 0.00 -2.03 -2.27; O 2.46 -1.71 0.78; O -0.40 -2.98 -0.88; Al -2.73 -0.70 -1.50; Al 1.22 2.97 -0.21; Al -1.46 -2.83 0.68; O -2.72 -1.85 -0.24; O 1.18 -0.42 3.26; O -1.69 0.09 3.11; Al 1.50 -2.55 1.99; O -0.20 3.26 1.51"}, "hops": [{"top_eV": 0.85, "neighbours_at_the_top_Å": "O 2.11, O 2.21, Al 2.37", "next_site_eV": 0.48, "neighbours_there_Å": "O 2.12, O 2.19, O 2.30, O 2.31, Al 2.32", "guest_moves_Å": 1.9, "film's_largest_move_Å": 1.8, "lesser_sites_passed": 3}, {"top_eV": 1.44, "neighbours_at_the_top_Å": "O 1.99, O 2.16, O 2.17, O 2.51", "next_site_eV": 0.12, "neighbours_there_Å": "O 1.94, O 2.00, O 2.07, Al 2.49, Al 2.56", "guest_moves_Å": 3.9, "film's_largest_move_Å": 1.6, "lesser_sites_passed": 4}, {"top_eV": 1.32, "neighbours_at_the_top_Å": "O 2.02, O 2.03, O 2.05, O 2.21, Al 2.33", "next_site_eV": 0.61, "neighbours_there_Å": "O 1.88, O 1.92, Al 2.27, Al 2.33", "guest_moves_Å": 4.7, "film's_largest_move_Å": 0.6, "lesser_sites_passed": 3}, {"top_eV": 1.46, "neighbours_at_the_top_Å": "O 1.95, O 2.12, O 2.14, Al 2.22, Al 2.37", "next_site_eV": 0.88, "neighbours_there_Å": "O 1.82, O 1.87, O 2.13, Al 2.17", "guest_moves_Å": 2.0, "film's_largest_move_Å": 1.0}, {"top_eV": 1.31, "neighbours_at_the_top_Å": "O 1.88, O 2.09, O 2.15, Al 2.20, O 2.21, Al 2.40, Al 2.87", "next_site_eV": 0.43, "neighbours_there_Å": "O 1.88, O 2.03, O 2.06, Al 2.38, Al 2.42, Al 2.47", "guest_moves_Å": 2.0, "film's_largest_move_Å": 0.5}, {"top_eV": 0.79, "top_is": "the highest point of a pull or a band, as no saddle converged", "neighbours_at_the_top_Å": "O 1.82, O 1.99, O 2.28, Al 2.48, Al 2.88", "next_site_eV": 0.22, "neighbours_there_Å": "O 1.90, O 1.99, O 2.37, O 2.41, Al 2.49", "guest_moves_Å": 1.5, "film's_largest_move_Å": 0.7}], "film's_bonds_changed_at_the_end": {"broken": {"Al–O": 2}}, "lasting_change_in_the_film_eV": 0.0}}}, "doubts": ["Some of these results are doubtful; see the notes after them."], "notes_on_the_results": {"doubts": ["At the highest top in cell 2, in r²SCAN, r²SCAN+rVV10, PBEsol and HSE06, an electron lies in the film, away from the guest.", "At the highest top in cell 2, in DD-PBE0, much of the spin lies in the film, away from the guest.", "At the highest top in cell 2, the state in r²SCAN, r²SCAN+rVV10, PBEsol, HSE06 and DD-PBE0 has a moment of about 1 μB, but the structure was found with 3."]}, "run_times": ["further relaxations at one charge, in r²SCAN at the searches' cutoff, in our DFT code, 4 runs (111 atoms): 112 to 186 s each on one H200.", "a stretch of the search for hops, in r²SCAN at the searches' cutoff, in our DFT code, 5 runs (111 atoms): 938 to 3,550 s each on one H200.", "bands that could complete a lower chain, in r²SCAN at the searches' cutoff, in our DFT code, 2 runs (111 atoms): 65 to 91 s each on one H100.", "single points in r²SCAN, with the search for lower states, in our DFT code, 14 runs (110 to 111 atoms): 72 to 1,043 s each on 8 vCPUs (AMD EPYC, AMD EPYC 9755, Intel Xeon).", "single points in r²SCAN, then r²SCAN+rVV10, then PBEsol, with the search for lower states, in our DFT code, 10 runs (111 atoms): 188 to 385 s each on 8 vCPUs (AMD EPYC, AMD EPYC 9755, Intel Xeon).", "single points in HSE06, then DD-PBE0, with the search for lower states, in our DFT code, 8 runs (111 atoms): 33 to 43 s each on one H200.", "relaxations of the film with the guest taken out, in r²SCAN at the searches' cutoff, in our DFT code, 5 runs (110 atoms): 96 to 347 s each on 4 vCPUs (AMD EPYC, AMD EPYC 9755, Intel Xeon).", "searches for saddles and their ends with a learned potential, and not DFT, 4 runs (111 atoms): 250 to 515 s each on one shared H100.", "saddles from proposed paths, in r²SCAN at the searches' cutoff, in our DFT code (111 atoms): 769 s on one H200.", "a stretch of the search for hops, in r²SCAN at the searches' cutoff, in our DFT code, 2 runs (111 atoms): 956 to 1,398 s each on one H100.", "saddles from proposed paths, in r²SCAN at the searches' cutoff, in our DFT code (111 atoms): 322 s on one H100.", "a stretch of the search for hops, in r²SCAN at the searches' cutoff, in our DFT code (111 atoms): 7,416 s on 16 vCPUs (AMD EPYC 9755).", "single points in HSE06, then DD-PBE0, with the search for lower states, in our DFT code, 2 runs (111 atoms): 35 to 57 s each on one H100."]}